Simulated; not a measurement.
{"formula": "GeSe2", "space_group": "P2_1/c", "property": "doping limits", "method": {"name": "r²SCAN+rVV10 supercells of the charged native defects, at one k-point, corrected for their size, and set against HSE06's band edges, with the energies of some that come near setting a limit from a larger supercell of 192 atoms", "program": "VASP 6.6.1, with our DFT code for the band edges and the permittivity, and pydefect 0.10.1 for the correction", "known_error": "Where two crystals' limits differed by 0.75 eV or more, the one with the lower value had reached the higher measured carrier density in 26 of 26 p-type pairs, mostly against three oxides, and 36 of 47 n-type ones, and in wide gaps the limits can be too hopeful by 0.7 eV or more."}, "notes": ["A limit is the Fermi level at which the first of these native defects costs nothing, and says nothing of whether a dopant dissolves or is shallow.", "The remaining notes are on the crystal's structure and ground state.", "A real form can lie above another if it is made at high pressure or temperature. DFT can also misrank two forms, as r²SCAN puts rutile above anatase, and hcp Co above bcc.", "The gap in r²SCAN+rVV10 is typically 20 to 30% too narrow, by our tests."], "caution": "Some of these results are doubtful; see the notes after them.", "structure": {"cell": {"a": 7.035, "b": 16.937, "c": 11.844, "beta": 90.84}, "sites": [["Ge", "4e", 0.1708, 0.1492, 0.2772], ["Ge", "4e", 0.1592, 0.5005, 0.2994], ["Ge", "4e", 0.342, 0.1537, 0.7216], ["Ge", "4e", 0.326, 0.6903, 0.2269], ["Se", "4e", 0.0824, 0.6605, 0.0948], ["Se", "4e", 0.1585, 0.2449, 0.1334], ["Se", "4e", 0.174, 0.0223, 0.1927], ["Se", "4e", 0.2296, 0.116, 0.9019], ["Se", "4e", 0.2774, 0.0358, 0.6195], ["Se", "4e", 0.326, 0.6775, 0.791], ["Se", "4e", 0.3278, 0.6071, 0.3863], ["Se", "4e", 0.4259, 0.1705, 0.4034]], "relaxed_in": "r²SCAN+rVV10", "starting_structure": "a calculated one from the Materials Project"}, "values": {"host_band_gap_eV": 2.44, "p_type_limit_above_valence_band_eV": 0.01, "n_type_limit_below_conduction_band_eV": -0.1, "growth_for_these_limits": "the best for each doping", "are_only_lower_bounds": true}, "ground_state": {"method": "r²SCAN+rVV10", "program": "our DFT code", "energy_above_hull_meV_per_atom": 9, "magnetic_order": "none"}, "notes_on_the_results": {"notes": ["The limits are from vacancies of Ge and Se; interstitial Ge and Se; the antisites Se on Ge and Ge on Se. Of the sites of Ge and Se, only three each were calculated. Net charges are in brackets, with any spin. With its electrons paired, each is taken at its usual charges. Unpaired electrons are tried where one of those states has a level for them. A listed state needn't be the defect's stable one anywhere in the gap, and at a high charge may include carriers that the host traps beside it. The supercell has 96 atoms, and its images lie 13.7 Å apart. There, at one mean-value k-point, away from Γ, VASP relaxed 114 defect structures with PBEsol, and then, with r²SCAN+rVV10, each defect's best at each charge that it held. A relaxation stops, often at its first step in the second functional, once it is predicted to gain under 4 meV more in the first or 8 meV in the second, and that gain is counted. One that runs out of steps may have up to 50 meV left. The size correction (after Kumagai and Oba) uses a static permittivity of 5.4 to 9.5 by axis.", "Aligned by the mean electrostatic potential, HSE06's valence-band top lies 0.29 eV below r²SCAN+rVV10's, and its conduction-band bottom 0.29 eV above r²SCAN+rVV10's, whose gap is 1.86 eV with the supercell's settings. The chemical potentials are bounded by the crystal's competing phases, calculated in our DFT code with r²SCAN+rVV10 at 0 K. Any lower form of its own formula is ignored.", "With r²SCAN+rVV10, VASP also relaxed the defects that come within 0.2 eV of setting a limit in a larger supercell, of 192 atoms whose images lie 18.3 Å apart, and corrected them likewise. That changed their energies by −0.04 eV for interstitial Ge (2+), −0.10 eV for the Se vacancy (2−), −0.16 eV for the Ge vacancy (3−, spin 1/2), −0.22 eV for the Ge vacancy (4−) and +0.02 eV for interstitial Se (2−). The results include those changes, while the structures and the other defects' energies are the first cell's. The first cell alone gave a p-type limit of −0.02 eV and an n-type limit of −0.15 eV. In our tests, doubling the cell once more moved such defects' pinning levels by 0.03 eV on average, either way, and by 0.16 at most.", "p-type limit: 0.01 eV, counted from the valence-band top into the gap. With the Fermi level there, interstitial Ge (2+) costs nothing. The mean of this limit and that from DD-RSH-CAM's edge is too near zero to tell whether p-type doping is hindered. This is in the growth that favours p-type doping most, with chemical potentials, counted from the elements at 0 K, of −0.83 eV for Ge and −0.02 eV for Se, in equilibrium with solid Ge₄Se₉ from the Materials Project.", "In that growth, with the Fermi level at the valence-band top, the formation energies, in the order in which the donors would pin it, are −0.01 eV for interstitial Ge (2+), 0.50 eV for Se on Ge (2+), 1.31 eV for interstitial Ge (4+), 1.10 eV for interstitial Ge (3+, spin 1/2), 0.82 eV for the Se vacancy (2+), 0.99 eV for Se on Ge (+, spin 1/2), 1.24 eV for interstitial Ge (+, spin 1/2) and 1.73 eV for the Se vacancy (+, spin 1/2). Where a defect costs more at a greater charge, by these energies it never takes that charge with the Fermi level in the gap. Interstitial Ge (2+) has 4 Se at 2.65 to 2.95 Å, and one Se atom has moved 0.7 Å off its site.", "n-type limit: −0.10 eV, counted from the conduction-band bottom into the gap, and so inside the band. Only with the Fermi level there would the Se vacancy (2−) cost nothing. In a gap this wide, the error in that edge leaves it open whether n-type doping is hindered. This is in the same growth.", "In that growth, with the Fermi level at the conduction-band bottom, the formation energies, in the order in which the acceptors would pin it, are 0.20 eV for the Se vacancy (2−), 0.38 eV for the Ge vacancy (3−, spin 1/2), 0.65 eV for the Ge vacancy (4−), 0.58 eV for interstitial Se (2−), 0.82 eV for Ge on Se (2−), 0.66 eV for the Se vacancy (−, spin 1/2), 0.72 eV for interstitial Se (−, spin 1/2) and 1.56 eV for Ge on Se (−, spin 1/2). Where a defect costs more at a greater charge, by these energies it never takes that charge with the Fermi level in the gap. Around the Se vacancy (2−), its 2 nearest Ge (at first 2.36 Å away) move about 0.35 Å inwards.", "HSE06 often falls short in a gap this wide. DD-RSH-CAM, a hybrid whose exact exchange follows the crystal's screening in r²SCAN, puts the band edges 3.0 eV apart, by our DFT code and without spin–orbit coupling. With its edges in place of HSE06's, the same defects would give a p-type limit of 0.26 eV and an n-type limit of 0.22 eV. In our tests on four oxides and nitrides, published n-type limits lay within about 0.2 eV of DD-RSH-CAM's, and three p-type ones between the two hybrids'.", "A separate study of the Ge vacancy found a state at a charge of −2 that isn't counted here. In the same growth it would put the n-type limit at 0.07 eV, so the one that is given may be too hopeful.", "The remaining notes are on the crystal's structure and ground state.", "The crystal lies 9 meV per atom above another structure of this formula, one from the Materials Project in space group I-42d, whose strongest bonds, judged by their lengths, form a three-dimensional network."]}, "run_times": {"this_property": ["Our DFT code, r²SCAN single point (48 atoms, 8 k-points): 43 s on 4 vCPUs (AMD EPYC 9R45).", "Our DFT code, r²SCAN single point (48 atoms, 36 k-points): 36 s on 16 vCPUs (AMD EPYC).", "Our DFT code, r²SCAN single point with band energies, 4 runs (48 atoms): from 37 s (8 k-points, bands at 10 k-points) to 62 s (8 k-points, bands at 27 k-points) on 16 vCPUs (Intel Xeon), summing to 3.1 min.", "Our DFT code, HSE06 single point with band energies (48 atoms, 4 k-points, bands at 2 k-points): 50 min on 32 vCPUs (AMD EPYC).", "Our DFT code, r²SCAN DFPT Γ-point phonons, permittivity and Born charges with their ground state (48 atoms, 12 k-points, 30-point k-mesh for the density and further k-points of its own for the field's response): 30 min on 16 vCPUs (Intel Xeon).", "pydefect, finite-size charge corrections, 135 runs: 2 to 4 s each on 4 vCPUs, summing to 4.9 min.", "Our DFT code, r²SCAN DFPT permittivity and Born charges with their ground state (48 atoms, 12 k-points, 30-point k-mesh for the density and further k-points of its own for the field's response): 14 min on 16 vCPUs (Intel Xeon).", "Our DFT code, RPA@r²SCAN dielectric matrix at one q-point with its ground state (48 atoms, 2 k-points, 5,887 empty bands, 100 eV screening cutoff): 29 min on 16 vCPUs (Intel Xeon).", "Our DFT code, DD-RSH-CAM single point (48 atoms, 4 k-points): 12 min on 32 vCPUs (Intel Xeon).", "Our DFT code, DD-RSH-CAM's screened stand-in single point with band energies (48 atoms, 4 k-points, bands at 2 k-points): 99 min on 32 vCPUs (Intel Xeon).", "Its runs, timed or not, include those on the perfect crystal, and any on an element, but not those behind its hull of competing phases."]}}